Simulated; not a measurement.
{"formula": "Zn2Ga5Al2", "space_group": "P-1", "property": "optical response and colour of a metal", "method": {"name": "r²SCAN", "program": "dft", "known_error": "In our tests on 21 metals, its reflectance near 633 nm missed the measured one by 4 percentage points in the median, but by 19 to 28 in copper, TiN and AuAl₂, and in an earlier test by 38 in VN."}, "notes": ["The spectrum is that of independent particles, without local fields or spin–orbit coupling. The free electrons' damping isn't calculated, but taken as 0.1 eV. The transitions between bands are smeared by 0.1 eV, and their lifetimes, which would smooth peaks and dips, are left out.", "A reflectance is a flat surface's at normal incidence, and the colour is that of its mirror reflection in daylight. They and ε are means over polarisations. The film is free-standing and has that mean ε, and the sunlight is AM1.5G. The sphere is far smaller than the wavelength, and a value for a range is a mean over photon energy.", "The lowest plasmon is taken as the first energy at which ε₁ rises through zero with an ε₂ under 2, or under 5 if that zero is sharp. The strongest peak of energy loss can lie far higher. Over 8 eV ε₁ often grazes zero, so the plasmon can be many eV wide, and another zero could have counted. Its energy hasn't been tested against measurement."], "structure": {"cell": {"a": 4.812, "b": 5.576, "c": 6.192, "alpha": 94.62, "beta": 95.09, "gamma": 107.23}, "sites": [["Zn", "2i", 0.1563, 0.3997, 0.3606], ["Ga", "1a", 0, 0, 0], ["Ga", "2i", 0.3939, 0.7575, 0.8232], ["Ga", "2i", 0.3913, 0.2763, 0.7618], ["Al", "2i", 0.2047, 0.9088, 0.3974]], "relaxed_in": "r²SCAN", "starting_structure": "a calculated one from the Alexandria database"}, "values": {"unscreened_plasma_energy_of_free_electrons_eV": 8.19, "least_unscreened_plasma_energy_over_polarisations_eV": 7.64, "polarisation_of_plasmon_and_onset": "in the direction in which the crystal conducts best", "lowest_plasmon_eV": 13.94, "interband_onset_eV": null, "reflectance_percent": {"450 nm": 85, "550 nm": 85, "633 nm": 83, "650 nm": 83}, "permittivity_at_633_nm": {"ε1": -41, "ε2": 36}, "interband_ε2": {"0.5 eV": 182, "0.75 eV": 118, "1 eV": 82, "1.25 eV": 61, "1.5 eV": 49, "2 eV": 33, "3 eV": 10, "5 eV": 2.0}, "plasmonic_quality_−ε1/ε2_at_633_nm": 1.2, "colour_CIELAB": {"L*": 94, "a*": -1, "b*": 0, "C*": 1}, "sunlight_absorbed_by_an_opaque_piece_percent": 15, "daylight_through_a_10_nm_film_percent": 8, "width_of_hyperbolic_range_eV": 0.0, "absorption_of_a_small_sphere_in_water_um2_per_um3": {"400 to 700 nm": 4.3, "700 to 1350 nm": 1.4}, "mean_interband_ε2_from_800_to_2500_nm": 91}, "ground_state": {"method": "r²SCAN", "program": "dft", "energy_above_hull_meV_per_atom": 101, "magnetic_order": "none"}, "notes_on_the_results": {"notes": ["The free electrons' plasma energy is 8.19 eV (8.7 at 30° from a, 8.2 at 47° from c and 7.6 at 44° from c). The plasmon is given for light polarised in the direction in which the crystal conducts best. With the transitions between bands, the lowest plasmon lies at 13.94 eV, where that polarisation's ε₁ rises through zero and ε₂, with the free electrons' part, is 0.20.", "For light polarised in the direction in which the crystal conducts best, the ε₂ of the transitions between bands is already over 1 at 0.3 eV, the lowest energy that is looked at, so no onset is given. A clear window, in which it stays under 1 just above the plasmon, is looked for only where the plasmon lies under 5 eV.", "At 633 nm, depending on the polarisation, the reflectance runs from 80 to 87%, a contrast of 6 points by the unrounded values.", "The absorption of a small sphere of it in water has no strong, clear peak between 0.5 and 5 eV, but rises to 40 μm² per μm³ by 5 eV. The sphere's plasmon needs ε₁ near −3.5 and a small ε₂."]}, "run_times": {"this_property": ["r²SCAN single point with independent-particle optics (9 atoms, 420 k-points, 97 bands, k·p interpolation between the k-points): 1.8 min on 16 vCPUs (Intel Xeon)."]}}